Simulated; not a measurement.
{"formula": "Ti6WFe5", "space_group": "Immm", "property": "magnetocrystalline anisotropy and orbital moments", "method": {"name": "r²SCAN with spin–orbit coupling, in the projected form, by second variation, summed by tetrahedra, without the spins' canting", "program": "dft", "known_error": "On 20 ferromagnetic metals in our tests, given their measured structures and orders, it had the measured easy direction for 16 and the anisotropy constant within a factor of two for 10, but another order can reverse its sign. r²SCAN has no unique form for spins that can tilt. On 60 random magnets with small cells, in the DFT code but with smearing, older PAW data and coarser k-meshes, the spin–orbit part in its multicollinear form, which we trust less, differed from the projected form's by a median of 21%, and had the other sign for 6."}, "notes": ["The anisotropy field is 2K/M, the magnetic hardness is √(K/μ₀M²), and the bound on the energy product is for a coercivity as large as that field.", "The anisotropy is for 0 K, and includes the dipolar energy. We haven't tested the orbital moments against measurements.", "An element's sites are numbered as they come in the structure.", "The remaining notes are on the crystal's structure and ground state.", "r²SCAN puts the magnetic metals Cr, Fe and Co too low in energy beside many of their compounds, so one that has been made can seem unstable, most of all where that element is among its competing phases.", "r²SCAN can give a metal moments that are too large, or that the real one lacks, and can choose the wrong order."], "caution": "Some of these results are doubtful; see the notes after them.", "structure": {"cell": {"a": 4.303, "b": 6.088, "c": 12.752}, "sites": [["Ti", "4g", 0, 0.2573, 0], ["Ti", "8l", 0, 0.2458, 0.3306], ["W", "2b", 0, 0.5, 0.5], ["Fe", "2c", 0.5, 0.5, 0], ["Fe", "4i", 0, 0, 0.1656], ["Fe", "4j", 0.5, 0, 0.3317]], "relaxed_in": "r²SCAN", "starting_structure": "a guess, made by putting other elements into a known structure and scaling its cell"}, "values": {"anisotropy_constant_MJ_per_m3": 0.23, "anisotropy_energy_meV_per_magnetic_atom": 0.048, "easy_axis": "a", "hard_axis": "b", "direction_is_clear_of_the_k_point_error": true, "anisotropy_field_T": 2.6, "magnetic_hardness_parameter": 2.4, "bound_on_the_energy_product_kJ_per_m3": 10, "spin_magnetisation_T": 0.22, "orbital_moments_μB": {"spins along a": {"Ti1": -0.016, "Ti2": -0.021, "W": -0.002, "Fe1": 0.058, "Fe2": 0.057, "Fe3": 0.044}, "spins along c": {"Ti1": -0.022, "Ti2": -0.018, "W": -0.005, "Fe1": 0.058, "Fe2": 0.055, "Fe3": 0.043}}}, "ground_state": {"method": "r²SCAN", "program": "dft", "energy_above_hull_meV_per_atom": 78, "magnetic_order": "ferrimagnetic"}, "notes_on_the_results": {"notes": ["Spin–orbit coupling is added to the collinear state by second variation. In r²SCAN the spin moments within atomic spheres are Ti1 −0.67, Ti2 −0.77, W 0.42, Fe1 1.94, Fe2 2.04, Fe3 1.80 μB. The magnetic atoms are taken to be those of Fe1, Fe2 and Fe3.", "The easiest direction is a. Spins along c cost 0.048 meV per magnetic atom more, and along b, the hardest, 0.160. The barrier between the first two is K = 0.229 MJ/m³, to within about 0.088 from the k-points and how they are summed.", "In meV per magnetic atom, the energy along c less that along a is made of +0.0104 from spin–orbit coupling in second variation with smearing, +0.0367 from removing the smearing and +0.0006 from the dipolar fields between the atoms (without a sample's shape). Half the change in each element's spin–orbit energy is Ti +0.0006, W −0.0532, Fe +0.0563. That splits what two elements cause together equally between them, and would add up to the first part if second order were exact. The shares leave out what removing the smearing adds, so they are at best a rough guide to which element causes the anisotropy.", "Orbital moments are means over a site's atoms, projected on orthogonalised (Löwdin) atomic orbitals, in second variation, and positive where parallel to the atom's spin.", "The elements' parts nearly cancel, so second variation may be far off a self-consistent result.", "The dipolar part is summed over the spin density of the run without spin–orbit coupling. It leaves out each atom's field on itself, taking an atom to be all the points that lie nearest to it.", "In its projected form, r²SCAN sees the spin density only along the direction that is being tested, so a tilt of the spins away from that direction has no exchange field. Symmetry lets the spins cant when they lie along some of these directions. The projected form leaves out the energy of that canting, which can exceed the whole anisotropy, and reverse its sign.", "The finest k-mesh has 6,561 points. The directions' energies are summed on it by tetrahedra, which have no smearing but converge more slowly with the k-mesh. The density, the spin and orbital moments and the elements' shares have a Gaussian smearing of 0.1 eV. The PAW data and the cutoff, of 561 eV, are the defaults of the DFT code."]}, "run_times": {"this_property": ["r²SCAN single point (12 atoms, 243 k-points, spin-polarised): 65 s on 8 vCPUs (Intel Xeon).", "NumPy and SciPy, dipolar sum over the spin density: 5 s on 8 vCPUs (Intel Xeon).", "r²SCAN single point with force-theorem magnetic anisotropy, continued from the converged state, 2 runs (12 atoms, 243 k-points, spin-polarised): 8.4 min (1,944-point k-mesh for the non-self-consistent bands) and 9.2 min (6,561-point k-mesh for the non-self-consistent bands) on 8 vCPUs (Intel Xeon).", "Together these used 2.5 vCPU-hours."]}}